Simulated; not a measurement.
{"formula": "Sc2MoO6", "space_group": "P4_2/mnm", "property": "refractive index and optical absorption", "method": {"name": "r²SCAN by independent particles, moved to HSE06's gap, without excitons, local fields, phonons or spin–orbit coupling", "program": "dft", "known_error": "In our tests on 54 crystals with direct gaps over 1.2 eV, it missed the refractive index measured below the gap by 3% on average, while Abbe numbers were about a quarter too high, and absorption near the edge was often only half the measured."}, "notes": ["The onsets share the error of HSE06's gap. In our tests on 25 oxides of early transition metals to which it gave 2 to 4 eV, HSE06 missed the measured gap, mostly an edge of absorption, by 0.4 eV on average, and was usually too wide.", "The remaining notes are on the crystal's structure and ground state.", "The gap in r²SCAN is typically 20 to 30% too narrow, by our tests."], "structure": {"cell": {"a": 4.752, "c": 9.308}, "sites": [["Sc", "4e", 0, 0, 0.3333], ["Mo", "2a", 0, 0, 0], ["O", "4f", 0.2874, 0.2874, 0], ["O", "8j", 0.3102, 0.3102, 0.3471]], "relaxed_in": "r²SCAN", "starting_structure": "a calculated one from the Alexandria database"}, "values": {"refractive_index_at_long_wavelengths": 2.34, "electronic_permittivity": 5.5, "refractive_index_at_589_nm": 2.47, "refractive_index_at_589_nm_by_polarisation": {"across c": 2.45, "along c": 2.52}, "birefringence_at_long_wavelengths": 0.084, "birefringence_at_589_nm": 0.078, "abbe_number": 13, "onset_of_direct_absorption_at_1_per_μm_eV": 3.49, "onset_above_band_gap_eV": 0.4, "onset_of_direct_absorption_at_10_per_μm_eV": 3.66, "direct_absorption_at_589_nm_per_μm": 0, "efficiency_of_an_ideal_solar_cell_0.5_μm_thick_by_direct_absorption_percent": 1.6}, "ground_state": {"method": "r²SCAN", "program": "dft", "energy_above_hull_meV_per_atom": 50, "magnetic_order": "none"}, "notes_on_the_results": {"notes": ["Every transition is moved up by 0.95 eV, which makes the least direct gap 3.08 eV, as in HSE06. That is also its band gap.", "The transition across r²SCAN's least direct gap, at Γ, is forbidden or nearly so: its Kane energy 2|p|²/m is under 0.01 eV. The first transition at that point whose mean Kane energy is 1 eV or more lies 1.09 eV higher.", "Direct absorption that is under 1 per μm, but can still matter in a thick piece, begins at the least direct gap of 3.08 eV.", "The polarisations' onsets lie close together: their spread, from where one reaches 1 per μm to where all do, is 0.07 eV.", "Up to 10 eV, the mean ε₂, smoothed, has peaks of 11 at 4.7 eV and 5.3 at 6.9 eV.", "Sunlight (AM1.5G) offers 1.4 mA/cm² above the band gap of 3.08 eV, of which a film 500 nm thick on a mirror, with no reflection at its front, absorbs 0.6. With only the radiative loss of a perfect absorber with that gap, a film's efficiency would be 1.6%."]}, "run_times": {"this_property": ["HSE06 single point with band energies (18 atoms, 75 k-points, bands at 3 k-points): 2.3 min on 16 vCPUs (AMD EPYC).", "r²SCAN single point with independent-particle optics, 2 runs (18 atoms, 72 k-points): 12 s (1 k-point for the optics, 55 empty bands) and 2.5 min (79 empty bands) on 4 vCPUs (AMD EPYC).", "Together these used 48 vCPU-minutes."]}}